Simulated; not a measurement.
{"formula": "CuAg2Zn", "space_group": "Imm2", "property": "plasma frequency and Fermi velocity", "method": {"name": "r²SCAN", "program": "The DFT code and BoltzTraP2 26.3.1", "known_error": "In our tests on 28 metals, its plasma frequencies missed the measured ones by 13% in the median and were mostly too high, most of all in the magnets Fe and FeSn, at 1.7 and 2.6 times the measured."}, "notes": ["BoltzTraP2 interpolated the bands from 1455 irreducible k-points. The sums over the Fermi surface are at 300 K, without spin–orbit coupling. The plasma frequency is Drude's, unscreened. All electrons are taken to have one mean free path λ, which isn't calculated. Correlations that make electrons heavier are left out."], "values": {"plasma_frequency_eV": 7.94, "rms_fermi_velocity_1e5_m_per_s": 11.7, "resistivity_times_mean_free_path_1e-16_ohm_m2": 9.58, "lowest_plasma_frequency_eV": 7.53, "highest_plasma_frequency_eV": 8.46, "resistivity_times_mean_free_path_along_best_axis_1e-16_ohm_m2": 8.38, "resistivity_times_mean_free_path_along_worst_axis_1e-16_ohm_m2": 10.9}, "structure": {"cell": {"a": 3.052, "b": 4.417, "c": 8.84}, "sites": [["Cu", "2a", 0, 0, 0], ["Ag", "2a", 0, 0, 0.4739], ["Ag", "2b", 0, 0.5, 0.2484], ["Zn", "2b", 0, 0.5, 0.7206]], "relaxed_in": "r²SCAN", "starting_structure": "a calculated one from the Alexandria database"}, "ground_state": {"method": "r²SCAN", "program": "dft", "energy_above_hull_meV_per_atom": 77, "magnetic_order": "none"}, "notes_on_the_results": {"notes": ["The plasma frequency is 8.46 eV along a, 7.79 along b and 7.53 along c, with a root mean square of 7.94. On their own k-mesh, these sums have 0.26 states per eV and atom at the Fermi level.", "The resistivity times λ is 8.38 × 10⁻¹⁶ Ω m² along a, 9.78 along b and 10.9 along c, with a harmonic mean of 9.58."]}, "run_times": {"this_property": ["r²SCAN single point with band energies, 4 runs (4 atoms, 960 k-points): from 21 s (bands at 210 k-points) to 42 s (bands at 520 k-points) on 4 vCPUs (Intel Xeon), summing to 2.2 min.", "r²SCAN single point with band energies (4 atoms, 960 k-points, bands at 1,455 k-points): 20 s on 16 vCPUs (Intel Xeon).", "BoltzTraP2, band interpolation and Boltzmann transport, 3 runs (4 atoms, 3 bands): from 8 s (210 irreducible k-points) to 13 s (1,455 irreducible k-points) on 4 vCPUs (AMD EPYC), summing to 30 s.", "Together these used 16 vCPU-minutes."]}}